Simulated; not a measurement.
{"formula": "RhIrP6", "space_group": "C2/m", "property": "electric field gradients and quadrupole couplings", "method": {"name": "r²SCAN", "program": "dft", "known_error": "These runs use's own PAW data, which differ from the ground state's."}, "notes": ["The gradients are for atoms at rest. Vzz is the tensor's principal value of largest size. A coupling is the size of eQVzz/h, for the isotope's tabulated quadrupole moment Q (Stone, IAEA, INDC(NDS)-0833, 2021). A site's number counts its element's sites in the structure's order.", "Spin–orbit coupling is left out, which can move the gradients at and beside Ir. In our tests it moved some heavy elements' by next to nothing, and Bi's in Bi₂Se₃ by over half.", "At Rh, P1, P2, P3 and P4, a coarser mesh of k-points may change the gradient by up to a quarter, or by 0.04 × 10²¹ V/m² where it is small."], "caution": "The crystal's structure or ground state is in some doubt; see the notes after the results.", "structure": {"cell": {"a": 11.368, "b": 8.035, "c": 8.036, "beta": 135.02}, "sites": [["Rh", "4e", 0.25, 0.25, 0], ["Ir", "4f", 0.25, 0.25, 0.5], ["P", "4i", 0.1398, 0, 0.9948], ["P", "4i", 0.139, 0, 0.2846], ["P", "8j", 0.0002, 0.3546, 0.6396], ["P", "8j", 0.1453, 0.3606, 0.1449]], "relaxed_in": "r²SCAN", "starting_structure": "a guess, made by putting other elements into another crystal's structure, and relaxing or resizing it with learned potentials"}, "values": {"sites": {"Rh": {"Vzz_1e21_V_per_m2": -3.53, "asymmetry": 0.12}, "Ir": {"Vzz_1e21_V_per_m2": -4.06, "asymmetry": 0.23, "Vzz_axis": "at 56° to its shortest bond (to P)", "isotope": "191Ir", "quadrupole_coupling_size_MHz": 80.0, "highest_NQR_line_MHz": 40.4}, "P1": {"Vzz_1e21_V_per_m2": -6.28, "asymmetry": 0.66}, "P2": {"Vzz_1e21_V_per_m2": -6.42, "asymmetry": 0.73}, "P3": {"Vzz_1e21_V_per_m2": -6.38, "asymmetry": 0.69}, "P4": {"Vzz_1e21_V_per_m2": -6.39, "asymmetry": 0.69}}}, "ground_state": {"method": "r²SCAN", "program": "dft", "energy_above_hull_meV_per_atom": 0, "magnetic_order": "none"}, "notes_on_the_results": {"notes": ["By Löwdin's projections in the DFT code, Ir's d orbitals hold 7.95 electrons, and dxy + dx²−y² − (dxz + dyz)/2 − dz² is −0.12, with z along the axis of Vzz. These counts move charge from anions to cations, so they compare only between sites with like neighbours, and to about 0.03 electron. A positive imbalance makes Vzz more positive, but uneven p orbitals, which aren't counted, often outweigh it.", "The gradient at Ir is less sure than the known error says.", "The remaining notes are on the crystal's structure and ground state.", "The ground state's bands, in r²SCAN, touch or overlap only slightly, and that functional can close a real gap."]}, "run_times": {"this_property": ["r²SCAN single point with electric field gradients (16 atoms, 9×9×9 k-mesh): 90 s on 4 vCPUs (Intel Xeon).", "r²SCAN single point with electric field gradients on a coarser k-mesh as a check (16 atoms, 7×7×7 k-mesh): 57 s on 4 vCPUs (Intel Xeon).", "r²SCAN single point (16 atoms, 7×7×7 k-mesh): 13 s on 16 vCPUs (AMD EPYC).", "Together these used 13 vCPU-minutes."]}}